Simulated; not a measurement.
{"formula": "MgNiMnF6", "space_group": "P-31c", "property": "magnetic ordering temperature, exchange couplings and magnons", "method": {"name": "r²SCAN+U (U = 2.4 eV on Ni and 1.7 eV on Mn) fit to collinear orders' energies, with a classical Monte Carlo", "program": "The DFT code and UppASD 6.0.2", "known_error": "On oxides and fluorides with a U it was mostly too low, and came within a quarter of the measured ordering temperature for 7 of 9 in our first test but only 1 of 11 in a second, where it gave 0.1 to 2 times the measured one, and it was far too high for a ferromagnetic iodide."}, "notes": ["The couplings are from the energies of collinear orders, with the relaxed crystal held. 12 runs were made, in cells of up to 36 atoms. The k-meshes have 24 to 48 points.", "In a ferrimagnet the Curie–Weiss temperature describes only the susceptibility far above the transition, and says little about the transition itself.", "The magnons are from linear spin-wave theory without anisotropy.", "The Curie–Weiss temperature is much rougher than an ordering temperature, and can have the wrong sign where couplings compete.", "A coupling's neighbours are the number of such pairs that an atom of its first site has, on average.", "With a U the couplings and magnons may still be too strong. Classical spins order too low, which can hide that in the temperature.", "The remaining notes are on the crystal's structure and ground state.", "In our tests on five chlorides and bromides, the gap in r²SCAN with a U was up to 1.5 eV too narrow. We have tested no fluoride, whose gap may be several eV too narrow.", "r²SCAN+U can choose the wrong magnetic order, or give one to a crystal that really has none."], "caution": "Some of these results are doubtful; see the notes after them.", "values": {"curie_temperature_K": 50, "mean_field_temperature_K": 69, "curie_weiss_temperature_K": -50, "model_keeps_the_order": true, "magnon_bandwidth_meV": 18, "spin_wave_stiffness_meV_Å2": 55, "exchange_stiffness_pJ_per_m": 0.63, "mean_spins_with_what_they_induce_μB": {"Ni": 2.0, "Mn": 5.0}, "chief_couplings": [{"pair": "Ni–Mn", "distance_Å": 3.74, "neighbours": 6, "spins": "opposed", "J_meV": -3.02}, {"pair": "Ni–Mn", "distance_Å": 6.35, "neighbours": 6, "spins": "opposed", "J_meV": -0.02}, {"pair": "Mn–Mn", "distance_Å": 4.58, "neighbours": 2, "spins": "parallel", "J_meV": -0.04}, {"pair": "Mn–Mn", "distance_Å": 6.88, "neighbours": 6, "spins": "parallel", "J_meV": -0.06}, {"pair": "Ni–Ni", "distance_Å": 5.46, "neighbours": 6, "spins": "parallel", "J_meV": -0.02}]}, "structure": {"cell": {"a": 5.13, "c": 9.163}, "sites": [["Mg", "2c", "1/3", "2/3", 0.25], ["Ni", "2d", "2/3", "1/3", 0.25], ["Mn", "2b", 0, 0, 0], ["F", "12i", 0.0037, 0.3458, 0.1333]], "relaxed_in": "r²SCAN+U (U = 2.4 eV on Ni and 1.7 eV on Mn)", "starting_structure": "a calculated one from the Alexandria database"}, "ground_state": {"method": "r²SCAN+U", "program": "dft", "energy_above_hull_meV_per_atom": 15, "magnetic_order": "ferrimagnetic"}, "notes_on_the_results": {"notes": ["They are fitted to E = −Σ J e·e over pairs of unit vectors, so a positive J favours parallel spins. There are 7 couplings, out to 6.9 Å, which take in those of longer bonds. Of the couplings, 2 are too small to tell from none, and taken as none. The fit has no separate term for one bond within that reach, at 6.88 Å, so its coupling is either missing or taken in by others. The fit misses the energies by 0.01 meV per spin, where those energies span 18 meV per spin.", "All of one atom's couplings add up to: Ni +18.1, Mn +17.8 meV. In such a sum each counts as positive where it favours this order. In the model, parallel spins lie 18 meV per spin above this order, with the structure held.", "In the model this order is stable against every small turn, so no spiral, canting or other order lies lower.", "With the same couplings, quantum spins that all had one S would have mean-field and Curie–Weiss temperatures (S + 1)/S times as large as these classical ones. But the model's moments differ in size, and if the real spins do too, no such factor holds."]}, "run_times": {"this_property": ["r²SCAN+U single point, 5 runs (18 atoms, 48 k-points, spin-polarised): 12 to 16 s each on 4 vCPUs (AMD EPYC), summing to 69 s.", "r²SCAN+U single point, 7 runs (36 atoms, 24 k-points, spin-polarised): 10 to 17 s each on 16 vCPUs (AMD EPYC), summing to 94 s.", "UppASD, classical Heisenberg Monte Carlo temperature scan with the model's ground state and spin waves (4 spins and 38 couplings per cell, supercells of some thousands of spins): 18 s on 16 vCPUs (Intel Xeon).", "Together these used 34 vCPU-minutes."]}}